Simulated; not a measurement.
{"fragment": "AlH3Cl", "formula": "AlH3Cl", "face": "Rh(111)", "about": "Part of a network of reactions for the thermal atomic layer deposition of Rh on itself. The slab was cut from the crystal at rev-vdW-DF2's lattice (a = 3.811 Å), and is 6.6 Å thick, with its lowest 50% of atoms held. In rev-vdW-DF2's tests of this slab with Cl, CO and an adatom, a finer k-mesh than the energies' moved an energy of adsorption by up to 0.01 eV (0.6%), a wider cell (where the site was the same) by 0.04 eV (2.1%), and more held layers by 0.06 eV (3.0%), where the percentages are of those energies' mean size. The clean slab has no moment in rev-vdW-DF2, but r²SCAN+rVV10 has a magnetic state that is 3 meV an atom lower, which isn't used.", "method": "Plane-wave PAW DFT. rev-vdW-DF2 made the structures and vibrations, from starts that learned potentials proposed, and r²SCAN+rVV10, optB88-vdW and RPBE are single points on those structures. optB88-vdW is close kin to rev-vdW-DF2, so their agreement shows little, and RPBE has no dispersion, so it binds large fragments too weakly. A star marks what is adsorbed. Each fragment is alone in its cell on a clean face, where a film that grows is crowded and rough. Energies are electronic, with no zero-point energy unless they say so. The slab is Rh64, with its lowest 32 atoms held, in a cell of 1.01 nm² by 25 Å, with a dipole correction. Its k-mesh is 2×2 shifted for structures and 3×3 shifted for energies, which are extrapolated from a Gaussian smearing of 0.2 eV. Each energy had a search for lower electronic states. rev-vdW-DF2's also tested for a magnet, and the other methods have spin only where it found one. Free molecules and solids were relaxed in rev-vdW-DF2 too, in cells and meshes of their own, and each method has one cutoff for them and the slab. Atoms count as bonded within 1.22 times the sum of their covalent radii plus 0.1 Å, and hollows of different stacking aren't told apart. Wavenumbers are with the slab held still, so by the reduced mass the stretch of a bond to one of its atoms is too low, by up to about half where that atom is much the lighter.", "search": "The learned potential PET-MAD relaxed 40 starts, which were made by docking it at random sites. Another learned potential relaxed 96 more starts. DFT relaxed 3 of the proposed structures.", "known_errors": ["Against 9 binding energies of H, O and small molecules on Ru, Rh and Ir, derived from measurements, the mean absolute error was 0.33 eV (29% of the mean size) in rev-vdW-DF2, 0.49 (43%) in r²SCAN+rVV10, 0.33 (29%) in optB88-vdW and 0.29 (25%) in RPBE. In rev-vdW-DF2, all of them were too strong. RPBE's error is mostly that of NH₃ and two alkanes, which it binds too weakly or not at all. In rev-vdW-DF2, 7 differences between them of over 0.2 eV (0.61 on average) were 25% off, and 100% had the right sign. So rev-vdW-DF2 missed our pass mark (0.2 eV and 25%, with differences under 50% off and 85% right in sign). Trends between faces are barely tested. No measured case had a halogen, a precursor or a large ligand, or was on Mo or a compound.", "In all 26 whole reactions that were checked against tabulated enthalpies (of metal halides, carbonyls and RuO₄), all four methods put the way from the gaseous precursor to the film too far uphill, by a mean 1.6 to 1.9 eV a molecule (47% to 57% of the mean size). Their spread doesn't show this error, and how it's shared among the steps is unknown.", "A random 75 early fragments were searched again, about three times as hard and from another seed. In rev-vdW-DF2 that found a state over 0.1 eV lower (3% of a mean formation energy) in 6 of them, by at most 0.8 eV. The larger ones among them had had about 50 to 65 starts on PET-MAD, where later ones have 112."], "first_starts_that_became_something_else_on_PET-MAD": {"AlCl* + 3 H*": 24, "AlHCl* + 2 H*": 9, "AlH2Cl* + H*": 5, "AlH* + Cl* + 2 H*": 1, "others": 1}, "formation_energy_eV": {"reaction": "Al(solid) + HCl(g) + H2(g) → AlH3Cl*", "rev-vdW-DF2": -4.26, "r²SCAN+rVV10": -4.85, "optB88-vdW": -4.29, "RPBE": -3.47, "range": "1.38 eV, 33% of their mean size (0.59 eV without RPBE)", "signs": "agree"}, "in_rev-vdW-DF2": {"bonded": "Al to 3 Rh; H to 1 Rh (×3)", "bonds_to_the_slab_Å": {"Al1–Rh(s)": [2.45, 2.45, 2.45], "H3–Rh(s)": [1.61], "H4–Rh(s)": [1.61], "H5–Rh(s)": [1.61]}, "own_bonds_Å": {"Al1–Cl2": 2.1, "Al1–H3": 2.01, "Al1–H4": 2.01, "Al1–H5": 2.0}, "bader_charge_e": 0.72, "bader_charges_e": {"Al1": 2.19, "Cl2": -0.78, "H3": -0.23, "H4": -0.23, "H5": -0.23}, "work_function_eV": {"clean": 5.43, "with_it": 5.7}, "d_band_centre_of_the_bonded_atoms_when_clean_eV": -1.77, "largest_move_of_a_slab_atom_Å": 0.13, "wavenumbers_cm-1": "53 54 195 196 201 255 256 269 538 574 577 589 1839 1842 1849", "poses_and_their_eV_above_it_on_the_structures_mesh": [["Al to 3 Rh; H to 1 Rh (×3)", 0.0], ["Al to 3 Rh; H to 1 Rh (×3)", 0.05], ["Al to 3 Rh; Cl to 1 Rh; H to 1 Rh (×2)", 0.75]], "structure_Å": "Al1 0.00 0.00 1.94; Cl2 -0.01 0.02 4.04; H3 -1.74 -0.97 1.67; H4 -0.04 1.99 1.67; H5 1.72 -1.00 1.68; Rh(s) -1.41 -0.81 0.10; Rh(s) 1.41 -0.82 0.11; Rh(s) 0.00 1.62 0.10"}, "run_times": ["a search for a fragment's poses with the learned potential PET-MAD (69 atoms): 200 s on 16 vCPUs (Intel Xeon).", "relaxations with a learned potential, and not DFT (69 atoms): 16 s on one shared H100.", "rev-vdW-DF2 relaxation of a slab, 4 runs (64 to 69 atoms): 27 to 85 s each on 16 vCPUs (AMD EPYC, Intel Xeon).", "rev-vdW-DF2 single point on a slab, with a search for lower electronic states, 3 runs (64 to 69 atoms): 18 to 280 s each on 16 vCPUs (AMD EPYC).", "r²SCAN+rVV10 single point on a slab, with a search for lower electronic states, 2 runs (64 to 69 atoms): 101 to 139 s each on 16 vCPUs (AMD EPYC).", "optB88-vdW single point on a slab, with a search for lower electronic states, 2 runs (64 to 69 atoms): 40 to 47 s each on 16 vCPUs (AMD EPYC).", "RPBE single point on a slab, with a search for lower electronic states, 2 runs (64 to 69 atoms): 29 to 86 s each on 16 vCPUs (AMD EPYC).", "rev-vdW-DF2 force constants of an adsorbate by finite differences in the DFT code (69 atoms): 351 s on 16 vCPUs (AMD EPYC)."]}